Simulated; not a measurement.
{"property": "adsorption energy", "adsorbate": "N2", "adsorbate_name": "nitrogen", "adsorbate_formula": "N2", "surface": "a free monolayer of MoS₂", "series": ["Adsorption of light diatomic gases on a free monolayer of MoS₂, changing the molecule", "Adsorption of N2 on layered materials, changing the material"], "definition": "The energy of the slab with one adsorbate, less those of the relaxed clean slab and the free adsorbate, so that a negative one means binding. It has no zero-point, thermal or spin–orbit term.", "method": "Plane-wave PAW DFT, with a dipole correction and Gaussian smearing of 0.01 eV, extrapolated to none. r²SCAN+rVV10 relaxed the slabs at a cutoff of 570 eV with a shifted 2×2 mesh. rev-vdW-DF2, RPBE-D3, HSE06-D3 and ωB97M-V are self-consistent single points on those structures, at 510 eV (570 for ωB97M-V). D3 is the dftd3 library's, with zero damping for RPBE and Becke–Johnson damping for HSE06. The free adsorbate is in a box, at Γ. The DFT code's cutoffs are the middle of a smooth edge, and its single points have its search for lower electronic states. The slab's runs have no spin, and that with the adsorbate was tested for a magnetic state.", "slab": "The sheet has the bulk crystal's lattice, and one atom is held so that it can't drift. Its cell has 32 S and 16 Mo, and one adsorbate on one side, which is 0.72 per nm².", "search": "The learned potential PET-MAD with D3 proposed poses from 80 starts and 24 further moves. DFT took a few steps in 10 trials, and went on to relax 4. The search was for the whole molecule, and didn't look for its reactions, whose products may lie much lower. Starts were put in contact, so a barrier may lie between the gas and a structure here.", "known_errors": "Against 9 measured energies of hydrocarbons, N₂ and CO on graphite or graphene, r²SCAN+rVV10 passed our check. It missed them by 0.01 eV on average (3% of their mean), and changes between like cases by 0.02 eV (7%). The other methods' errors in the energies were 6% in rev-vdW-DF2 and 6% in RPBE-D3. No other layered crystal was checked, so this case counts as unchecked. In 76 adsorptions of molecules on silicon and, less often, its oxide and nitride, mostly weak ones, the mean differences from our values corrected to CCSD(T) were 8% (0.05 eV) for r²SCAN+rVV10, 10% for rev-vdW-DF2, 12% for ωB97M-V, 15% for RPBE-D3 and 17% for HSE06-D3. In 70 random cases, two searches that were at least as thorough as this one differed by over 0.05 eV in five (by up to 1.2 eV, or about 50%), and in a sixth only one of them found a minimum with the molecule whole. So a lower structure is missed in a few per cent or more. In 25 cases, 1.3 to 2 times the area moved the energy by 0.02 eV on average (1%), and 0.19 at most. In 27 cases on nine crystalline faces, a slab half as thick again moved it by 0.01 eV on average (1%) and 0.08 at most, but on rutile TiO₂(110) the thickness moved it by up to 0.3 eV (12%).", "adsorption_energy_eV": {"r²SCAN+rVV10": -0.09, "rev-vdW-DF2": -0.09, "RPBE-D3": -0.11, "HSE06-D3": -0.14, "ωB97M-V": -0.11}, "agreement": "The 5 functionals agree on the sign. They span 0.05 eV, or 56% of r²SCAN+rVV10's value.", "in_r²SCAN+rVV10": {"geometry": {"about": "A bond here is a distance within 0.4 Å of the sum of two covalent radii, or 0.3 Å with H.", "binding": "No atom of it is within bonding distance of the surface, and it has no ordinary hydrogen bond.", "pair_that_comes_nearest_to_a_bond_ang": {"adsorbate N to surface S": 3.61}, "height_of_its_lowest_N_over_the_outermost_S_ang": 3.24, "its_most_changed_bonds_free_and_adsorbed_ang": {"N–N": [[1.092, 1.093]]}, "largest_move_in_the_slab_but_for_H_ang": {"S": 0.0}, "shortest_distance_to_its_periodic_images_ang": 11.74}, "parts_of_the_energy_eV": {"straining_the_slab": 0.0, "straining_the_adsorbate": 0.0, "joining_the_two_in_those_shapes": -0.09}, "rVV10's_term_within_the_whole_eV": -0.08, "bader_charges_e": {"net_on_the_adsorbate's_atoms": -0.01}, "dipole_of_the_free_adsorbate_debye": 0.0, "shift_of_the_vacuum_level_on_adsorption_eV": -0.01, "vibrations": {"about": "Harmonic and unscaled. The slab is fixed. Modes against the surface are rough, and those under 100 cm⁻¹ aren't listed.", "free_per_cm": [2430], "adsorbed_per_cm": [2424], "change_of_zero_point_energy_on_adsorption_eV": 0.01}, "structure": {"about": "In Å, from the slab's nearest atom, with z along the outward normal.", "cell_ang": [[12.693, 0.0, 0.0], [-6.346, 10.992, 0.0], [0.0, 0.0, 20.0]], "adsorbate": ["N 0.90 1.31 3.24", "N 1.86 0.80 3.35"], "nearest_atoms_of_the_slab": ["S 0.00 0.00 0.00", "S 1.59 2.75 0.00", "S 3.17 0.00 0.00", "S -1.59 2.75 0.00", "S 4.76 2.75 0.00", "Mo 1.59 0.92 -1.55", "S 1.59 -2.75 0.00", "S -3.17 0.00 0.00", "S 0.00 5.50 0.00", "Mo -1.59 0.92 -1.55"]}}, "orbital_levels_from_the_vacuum_eV": {"about": "A thin slab's edges differ from a thick crystal's, and may be those of either face. An empty level within 1.2 eV of the vacuum is left out.", "r²SCAN+rVV10": {"clean_slab_over_the_whole_zone": {"highest_filled": -6.16, "lowest_empty": -4.4}, "free_adsorbate": {"highest_filled": -10.7, "lowest_empty": -1.54}, "clean_slab_on_the_mesh": {"highest_filled": -6.19, "lowest_empty": -4.34}, "with_the_adsorbate_on_the_mesh": {"highest_filled": -6.17, "lowest_empty": -4.33, "shares_of_those_on_the_adsorbate": [0.0, 0.0]}}, "HSE06": {"clean_slab_over_the_whole_zone": {"highest_filled": -6.38, "lowest_empty": -4.23}, "free_adsorbate": {"highest_filled": -11.78}, "clean_slab_on_the_mesh": {"highest_filled": -6.44, "lowest_empty": -4.16}, "with_the_adsorbate_on_the_mesh": {"highest_filled": -6.43, "lowest_empty": -4.15, "shares_of_those_on_the_adsorbate": [0.0, 0.0]}}}, "runs_below": "They are those on the slab with its adsorbate, and any that ran out of memory. The references' had like inputs, and are left out with their warnings. The first steps were stopped after six on purpose, which the DFT code can call a failure.", "run_times": ["search for poses with the learned potential PET-MAD-S 1.6.0 and D3 (50 atoms): 304 s on 16 vCPUs (AMD EPYC).", "r²SCAN+rVV10 first steps from several poses in the DFT code, 3 runs (50 atoms): 214 to 482 s each on 8 vCPUs (AMD EPYC).", "r²SCAN+rVV10 relaxation, 3 runs (50 atoms): 38 to 123 s each on 8 vCPUs (AMD EPYC).", "r²SCAN+rVV10 forces at displaced structures, for vibrations, in the DFT code (50 atoms): 397 s on 8 vCPUs (AMD EPYC).", "r²SCAN+rVV10 single point, 2 runs (50 atoms): 498 to 575 s each on 8 vCPUs (AMD EPYC).", "rev-vdW-DF2 and RPBE single points (50 atoms): 59 s on 8 vCPUs (AMD EPYC).", "HSE06 single point (50 atoms): 23 s on one H200.", "ωB97M-V single point (50 atoms): 38 s on one H200."]}